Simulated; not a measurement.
{"formula": "HfTiAg2", "space_group": "P4mm", "property": "Bader charges", "method": {"name": "r²SCAN, with Bader's analysis of the density", "program": "our DFT code", "known_error": "In our tests on over 100 crystals, our DFT code's and VASP's mean charges of an element differed by 0.01 e in the median, and by about 0.3 e at most, in perchlorates, where our DFT code's match a calculation with all the electrons."}, "notes": ["A Bader charge is not an oxidation state: in a salt it's usually smaller, and in an alloy it also counts how the atoms share the space.", "Our own script averages the atoms' charges, and gives any maximum of the density on a bond between two like atoms of a non-metal or metalloid to those atoms.", "Electrons between the atoms, as in an electride, count as an atom's unless the density has a maximum there.", "The values leave out spin–orbit coupling."], "caution": "The crystal's structure or ground state is in some doubt; see the notes after the results.", "values": {"mean_charges_e": {"Hf": 0.62, "Ti": 0.88, "Ag": -0.75}, "mean_basin_volumes_Å3": {"Hf": 19.0, "Ti": 13.3, "Ag": 20.2}}, "structure": {"cell": {"a": 3.36, "c": 6.436}, "sites": [["Hf", "1a", 0, 0, 0], ["Ti", "1b", 0.5, 0.5, 0.2709], ["Ag", "1a", 0, 0, 0.5018], ["Ag", "1b", 0.5, 0.5, 0.7425]], "relaxed_in": "r²SCAN", "starting_structure": "a calculated one from the Open Quantum Materials Database"}, "ground_state": {"method": "r²SCAN", "program": "our DFT code", "energy_above_hull_meV_per_atom": 17, "magnetic_order": "antiferromagnetic"}, "notes_on_the_results": {"notes": ["The remaining notes are on the crystal's structure and ground state.", "Only some starts reach its moments, and DFT often gives such a metal moments that the real one lacks, so this one's may not be real."]}, "run_times": {"this_property": ["Our DFT code, r²SCAN single point with Bader charges (8 atoms, 1,568 k-points, spin-polarised): 50 s on 16 vCPUs (AMD EPYC)."]}}